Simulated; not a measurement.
{"formula": "Na2SrIrO4", "space_group": "I-4m2", "property": "orbital make-up of the electronic states", "method": {"name": "r²SCAN, with Löwdin's projections of the states", "program": "our DFT code", "known_error": "In our tests on 61 crystals, our DFT code and VASP agreed within 0.05 eV on a centre and 1 point on a share nine times in ten, but another choice of orbitals often changes a share by 10 to 60% of itself, and typically moves a centre by 0.1 eV, or by 0.3 for an early metal's d and 0.7 for a metal's p."}, "notes": ["Our DFT code projects the states on free atoms' orbitals, made orthogonal by Löwdin's method, and our own script averages over energy, so counts and shares are approximate.", "A shell's centre is the mean energy of the middle 80% of its filled states, over all its element's atoms, and its marks are the means around their 10% and 90% points. Its count includes its share of the bonds, so a formally empty shell has one too.", "What a shell has below the lowest energy that is counted, as in the 2s bands of N, O and F, is left out, so its count can be short.", "Energies are from the valence-band top, and states are counted down to −12 eV. A shell may have gaps between its marks, so its centre is a mean and needn't be a level. Weight in a distant band can pull a mark far out, and the centre too.", "The shares of the highest filled and the lowest empty state are means over any states that are degenerate with them. Those within 0.3 eV can differ, since a flatter band nearby can outweigh that state.", "The rest of the states lies in shells that aren't named, such as most elements' outer s, or in no orbital, as between the atoms. Most metals' empty p shells aren't projected on, so their neighbours' counts and shares take in part of that weight.", "The empty d shell of Sr is projected on for the shares, and not for the counts.", "The d shell of Sr is wide enough to take in part of the neighbours' states, so its weight in the filled states can be too high.", "These states are calculated without spin–orbit coupling, which would split Ir 5d.", "The remaining notes are on the crystal's structure and ground state.", "With spin–orbit coupling a gap in r²SCAN is usually too narrow, so it needn't be nearer the real one than the gap without.", "The magnetic orders were compared without spin–orbit coupling, which is strong on Ir, and can change which is lowest.", "r²SCAN can choose the wrong magnetic order, or give one to a crystal that really has none."], "caution": "The crystal's structure or ground state is in some doubt; see the notes after the results.", "structure": {"cell": {"a": 5.866, "c": 6.552}, "sites": [["Na", "2a", 0, 0, 0], ["Na", "2c", 0, 0.5, 0.25], ["Sr", "2b", 0, 0, 0.5], ["Ir", "2d", 0, 0.5, 0.75], ["O", "8h", 0.2711, 0.7711, 0.25]], "relaxed_in": "r²SCAN", "starting_structure": "a calculated one from the Alexandria database"}, "values": {"filled_shells": {"Ir 5d": {"electrons_per_atom": 6.6, "centre_eV": -3.89, "lower_mark_eV": -6.3, "upper_mark_eV": -0.5}, "O 2p": {"electrons_per_atom": 5.1, "centre_eV": -3.14, "lower_mark_eV": -5.8, "upper_mark_eV": -1.1}}, "shares_within_0.3_eV_of_the_valence_band_top_percent": {"O 2p": 50, "Ir 5d": 44, "Sr 4d": 3, "the rest": 4}, "shares_within_0.3_eV_of_the_conduction_band_bottom_percent": {"Ir 5d": 52, "O 2p": 43, "Sr 4d": 3, "the rest": 2}, "shares_of_the_highest_filled_state_percent": {"O 2p": 55, "Ir 5d": 41, "Sr 4d": 1, "the rest": 2}, "shares_of_the_lowest_empty_state_percent": {"Ir 5d": 53, "O 2p": 40, "Sr 4d": 4, "the rest": 2}}, "ground_state": {"method": "r²SCAN", "program": "our DFT code", "energy_above_hull_meV_per_atom": 45, "magnetic_order": "antiferromagnetic"}, "notes_on_the_results": {"notes": ["The remaining notes are on the crystal's structure and ground state.", "Without a U, the gap in r²SCAN of a compound with moments on an open d shell can be several times too narrow."]}, "run_times": {"this_property": ["Our DFT code, r²SCAN single point with density of states, 2 runs (16 atoms, 75 k-points, 847-point k-mesh for the density of states, spin-polarised): 47 to 75 s each on 16 vCPUs (Intel Xeon).", "Of these, the runs added for the analysis of the shells (methods run: r²SCAN) used 13 vCPU-minutes.", "Of these, the runs added for the analysis of the band edges (methods run: r²SCAN) used 20 vCPU-minutes.", "A calculation may also rest on runs that weren't added for it."]}}